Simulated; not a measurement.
{"material": "amorphous Ge₁₅Si₁₂Ga₅Te₆₈", "family": "chalcogenide glasses", "design": {"Ge": 15, "As": 0, "Sb": 0, "Si": 12, "Ga": 5, "chalcogens": {"Te": 100}}, "nominal_atomic_percent": {"Ge": 15, "Si": 12, "Ga": 5, "Te": 68.0}, "method": "A learned potential (a NEP fitted to r²SCAN-D3) cooled 16 melts of about 400 atoms from 1400 K at 0.5 K/ps in LAMMPS. The melts were cooled under 0.1 GPa, which was then released. The densities and neighbours are the potential's, at 300 K, over the 16 that stayed amorphous. The mean coordination counts an atom's neighbours, which lie within 1.18 times the sum of the covalent radii. The neighbours are counted in the same way. The rest are means over small cells, which the potential quenched faster. r²SCAN-D3 in the DFT code relaxed the atoms without spin, in a cell whose volume the potential had set, and HSE06 was run on the result. A gap lies between a cell's highest filled and lowest empty levels at Γ. The gap without tail states leaves about four orbitals per hundred atoms out of each band. The formation energy is from the elements' crystals, with no correction. The quench is many orders of magnitude faster than any real melt's, and the glass has no hydrogen or pores, so a deposited film may be denser or lighter. This composition may crystallise or unmix when it is really melted. In tests r²SCAN-D3 lowered the potential's resting cells by 20 to 75 meV/atom, so the potential's structures are approximate.", "check_against_measurements": {"summary": "This method's density was compared with 44 bulk chalcogenide glasses. It was 5% low on average and 12% low at worst, and a change between any two was off by 4.4% (root mean square). Between like glasses of one series it did no better than keeping the volume of an atom constant. The error follows the composition, for a reason that is unchecked. Ge–As–Se glasses with at most 25% Ge and at least 60% Se were 6 to 10% too light and GeS₂ 12%, while selenides with 33 to 40% Ge were within 2%, glasses with Ga within about 3%, and tellurides 0 to 5% too light. The number density is the same quantity over the known mean mass, so it has the same errors. No deposited film was compared, and nor was any gap, formation energy or coordination number.", "properties": {"density": {"bar": "met", "least_change_taken_as_resolved": "13%"}, "number density": {"bar": "met", "least_change_taken_as_resolved": "13%"}}}, "density_g_per_cm3": {"mean": 4.924, "standard_error": 0.009}, "atoms_per_nm3": {"mean": 28.368, "standard_error": 0.052}, "mean_coordination": {"mean": 2.723, "standard_error": 0.004}, "formation_energy_ev_per_atom": {"mean": 0.007, "standard_error": 0.007}, "r2scan_gap_ev": {"mean": 0.5, "standard_error": 0.076}, "r2scan_gap_without_tail_states_ev": {"mean": 0.988, "standard_error": 0.082}, "hse06_gap_ev": {"mean": 0.739, "standard_error": 0.103}, "hse06_gap_without_tail_states_ev": {"mean": 1.339, "standard_error": 0.1}, "each_glass_density_g_per_cm3": [4.886, 4.914, 4.851, 4.909, 4.985, 4.927, 4.94, 4.943, 4.941, 4.966, 4.962, 4.925, 4.924, 4.946, 4.874, 4.883], "neighbours": {"Ga": {"Ge": {"number": 0.019, "distance_angstrom": 2.515}, "Si": {"number": 0.003, "distance_angstrom": 2.355}, "Te": {"number": 3.966, "distance_angstrom": 2.647}}, "Ge": {"Ga": {"number": 0.006, "distance_angstrom": 2.515}, "Ge": {"number": 0.248, "distance_angstrom": 2.538}, "Si": {"number": 0.09, "distance_angstrom": 2.443}, "Te": {"number": 3.455, "distance_angstrom": 2.683}}, "Si": {"Ga": {"number": 0.001, "distance_angstrom": 2.355}, "Ge": {"number": 0.112, "distance_angstrom": 2.443}, "Si": {"number": 0.224, "distance_angstrom": 2.358}, "Te": {"number": 3.663, "distance_angstrom": 2.536}}, "Te": {"Ga": {"number": 0.292, "distance_angstrom": 2.647}, "Ge": {"number": 0.762, "distance_angstrom": 2.683}, "Si": {"number": 0.646, "distance_angstrom": 2.536}, "Te": {"number": 0.468, "distance_angstrom": 2.88}}}, "small_cells": {"asked": 6, "relaxed": 6, "with_hse06": 6, "whose_relaxation_ended_early": 0, "with_crystalline_order": 0}, "run_times": ["a learned potential's quench at 0.5 K/ps in LAMMPS, 4 melts to a run, 4 runs (400 atoms): 4,419 to 5,555 s each on 4 vCPUs (AMD EPYC).", "a learned potential's quench of 6 small cells in LAMMPS (81 atoms): 201 s on 4 vCPUs (AMD EPYC).", "r²SCAN-D3 relaxation, 6 runs (79 to 81 atoms): 110 to 1,562 s each on 16 vCPUs (AMD EPYC, Intel Xeon).", "r²SCAN-D3 single point, 6 runs (79 to 81 atoms): 10 to 27 s each on 16 vCPUs (AMD EPYC, Intel Xeon).", "HSE06 single point, 6 runs (79 to 81 atoms): 26 to 65 s each on 16 vCPUs (AMD EPYC)."]}